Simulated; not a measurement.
{"formula": "TaNb2Ru3", "space_group": "Pmma", "property": "magnetic moments under pressure", "method": {"name": "r²SCAN, from cells of slightly less and more volume with the shape and atoms relaxed, at 0 K", "program": "dft", "known_error": "In our tests of r²SCAN on three strongly magnetic metals, the net moment's fall with pressure was within 12% of the measured one in two of them, but three times too small in YFe₂, and in 29 crystals whose d ln m/d ln V was 1 or more, another meta-GGA found no magnetic order in half, and typically differed by a factor of two in the rest."}, "notes": ["The values leave out spin–orbit coupling."], "caution": "The crystal's structure or ground state is in some doubt; see the notes after the results.", "values": {"log_moment_slope_with_log_volume": 2.47, "hydrostatic_bulk_modulus_GPa": 251}, "structure": {"cell": {"a": 13.656, "b": 3.065, "c": 4.527}, "sites": [["Ta", "2e", 0.25, 0, 0.1813], ["Nb", "4i", 0.0754, 0, 0.6914], ["Ru", "2f", 0.25, 0.5, 0.6775], ["Ru", "4j", 0.0945, 0.5, 0.1824]], "relaxed_in": "r²SCAN", "starting_structure": "a calculated one from the Open Quantum Materials Database"}, "ground_state": {"method": "r²SCAN", "program": "dft", "energy_above_hull_meV_per_atom": 5, "magnetic_order": "antiferromagnetic"}, "notes_on_the_results": {"notes": ["With 2% less and more volume (steps of 0.02 in ln V), and the shape and atoms relaxed, in the same magnetic order, the pressure changes by +5.23 and −4.79 GPa, which is a bulk modulus of 251 GPa. Each 1% of volume changes a by 0.36%, b by 0.34% and c by 0.30%.", "The integral of the spin density's size, which is 0.14 μB per atom, changes by −4.94% when squeezed and by +4.92% when stretched, so d ln m/d ln V is 2.47.", "The remaining notes are on the crystal's structure and ground state.", "DFT often gives a metal weak moments that the real one lacks, so this one's may not be real."]}, "run_times": {"this_property": ["r²SCAN relaxation in a fixed cell, 6 runs (24 atoms, 234 k-points, spin-polarised): from 91 s (2 steps) to 2.9 min (4 steps) on 16 vCPUs (Intel Xeon), summing to 14 min."]}}